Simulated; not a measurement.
{"formula": "Ba5Ga2Al3Ge", "space_group": "P-6m2", "property": "plasma frequency and Fermi velocity", "method": {"name": "r²SCAN", "program": "The DFT code and BoltzTraP2 26.3.1", "known_error": "In our tests on 28 metals, its plasma frequencies missed the measured ones by 13% in the median and were mostly too high, most of all in the magnets Fe and FeSn, at 1.7 and 2.6 times the measured."}, "notes": ["BoltzTraP2 interpolated the bands from 64 irreducible k-points. The sums over the Fermi surface are at 300 K, without spin–orbit coupling. The plasma frequency is Drude's, unscreened. All electrons are taken to have one mean free path λ, which isn't calculated. Correlations that make electrons heavier are left out."], "values": {"plasma_frequency_eV": 2.05, "rms_fermi_velocity_1e5_m_per_s": 4.56, "resistivity_times_mean_free_path_1e-16_ohm_m2": 57.0, "lowest_plasma_frequency_eV": 1.5, "highest_plasma_frequency_eV": 2.27, "resistivity_times_mean_free_path_along_best_axis_1e-16_ohm_m2": 48.4, "resistivity_times_mean_free_path_along_worst_axis_1e-16_ohm_m2": 88.8}, "structure": {"cell": {"a": 5.911, "c": 11.076}, "sites": [["Ba", "1a", 0, 0, 0], ["Ba", "2h", "1/3", "2/3", 0.3196], ["Ba", "2i", "2/3", "1/3", 0.1985], ["Ga", "2g", 0, 0, 0.3205], ["Al", "3k", 0.8262, 0.1738, 0.5], ["Ge", "1c", "1/3", "2/3", 0]], "relaxed_in": "r²SCAN", "starting_structure": "a calculated one from the Open Quantum Materials Database"}, "ground_state": {"method": "r²SCAN", "program": "dft", "energy_above_hull_meV_per_atom": 0, "magnetic_order": "none"}, "notes_on_the_results": {"notes": ["The plasma frequency is 2.27 eV in the ab plane and 1.50 along c, with a root mean square of 2.05. On their own k-mesh, these sums have 0.24 states per eV and atom at the Fermi level.", "The resistivity times λ is 48.4 × 10⁻¹⁶ Ω m² in the ab plane and 88.8 along c, with a harmonic mean of 57.0."]}, "run_times": {"this_property": ["r²SCAN single point with band energies (11 atoms, 196 k-points, bands at 30 k-points): 28 s on 4 vCPUs (AMD EPYC).", "r²SCAN single point with band energies, 2 runs (11 atoms, 196 k-points): 18 s (bands at 64 k-points) and 29 s (bands at 320 k-points) on 16 vCPUs (AMD EPYC).", "BoltzTraP2, band interpolation and Boltzmann transport, 2 runs (11 atoms): 2 s (5 bands, 30 irreducible k-points) and 2 s (6 bands, 64 irreducible k-points) on 4 vCPUs (Intel Xeon).", "Together these used 15 vCPU-minutes."]}}